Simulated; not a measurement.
{"formula": "C36H36N2O3Zn", "space_group": "C2", "property": "spin–orbit splittings at the band edges", "method": {"name": "r²SCAN with spin–orbit coupling", "program": "dft", "known_error": "In our tests on 11 semiconductors with no atom heavier than tellurium, r²SCAN's split-off energies were typically 5% under the measured ones (in Carrier and Wei, arXiv:cond-mat/0403409), while its gaps are usually too narrow, and its spin splittings have had only one test against measurement (Sakano et al., arXiv:1205.3005)."}, "notes": ["The bands, and so the gap, were made self-consistent with spin–orbit coupling, with no atom moved.", "Coordinates of k are in the reciprocal axes of the conventional cell.", "The remaining notes are on the crystal's structure and ground state.", "In a crystal of molecules, the gap in r²SCAN+rVV10 was typically 35 to 45% narrower than by G₀W₀ in our tests."], "structure": {"cell": {"a": 15.737, "b": 8.503, "c": 11.373, "beta": 105.4}, "sites": [["N", "4c", 0.116, -0.0019, 0.0359], ["H", "4c", 0.0032, 0.3464, 0.6653], ["H", "4c", 0.025, 0.6507, 0.6752], ["H", "4c", 0.017, 0.9343, 0.1977], ["H", "4c", 0.0273, 0.7619, 0.1145], ["H", "4c", 0.054, 0.9135, 0.6154], ["H", "4c", 0.085, 0.7787, 0.27], ["H", "4c", 0.0964, 0.8433, 0.496], ["H", "4c", 0.0985, 0.3026, 0.529], ["H", "4c", 0.1192, 0.6115, 0.6223], ["H", "4c", 0.0989, 0.3998, 0.2352], ["H", "4c", 0.1253, 0.3686, 0.039], ["H", "4c", 0.1359, 0.5211, 0.4426], ["H", "4c", 0.1471, 0.1184, 0.2659], ["H", "4c", 0.1856, 0.8151, 0.1452], ["H", "4c", 0.2157, 0.9616, 0.3392], ["H", "4c", 0.2187, 0.3952, 0.9037], ["H", "4c", 0.2283, 0.1843, 0.4905], ["H", "4c", 0.2476, 0.0806, 0.2297], ["Zn", "2a", 0, 0.0959, 0], ["C", "4c", 0.0459, 0.8241, 0.5446], ["C", "4c", 0.0521, 0.658, 0.5959], ["C", "4c", 0.0596, 0.2688, 0.692], ["C", "4c", 0.0628, 0.8435, 0.1847], ["C", "4c", 0.0739, 0.1932, 0.8081], ["C", "4c", 0.1129, 0.2453, 0.6173], ["C", "4c", 0.1428, 0.9136, 0.1528], ["C", "4c", 0.1486, 0.0908, 0.8485], ["C", "4c", 0.1593, 0.4666, 0.2692], ["C", "4c", 0.1712, 0.0098, 0.9664], ["C", "4c", 0.188, 0.1472, 0.6541], ["C", "4c", 0.1802, 0.5345, 0.3847], ["C", "4c", 0.1891, 0.4252, 0.071], ["C", "4c", 0.1917, 0.0252, 0.2532], ["C", "4c", 0.2061, 0.0734, 0.7707], ["C", "4c", 0.2143, 0.4854, 0.192], ["C", "4c", 0.2446, 0.1256, 0.5785], ["C", "4c", 0.242, 0.4399, 0.9954], ["O", "2b", 0, 0.5602, 0.5], ["O", "4c", 0.0175, 0.2263, 0.8687]], "relaxed_in": "r²SCAN+rVV10", "starting_structure": "a measured one from the Crystallography Open Database"}, "values": {"r²SCAN_gap_without_the_coupling_eV": 2.03, "r²SCAN_gap_with_the_coupling_eV": 2.03, "valence_top_at": "zone-boundary point k = (1, 0, −0.5)", "conduction_bottom_at": "near k = (0.67, 0, −0.33)", "valence_spin_splitting_meV": 0, "valence_spin_splitting_coefficient_α_eV_Å": "under 0.05", "conduction_spin_splitting_meV": 0}, "ground_state": {"method": "r²SCAN+rVV10", "program": "dft", "energy_above_hull_meV_per_atom": 146, "magnetic_order": "none"}, "notes_on_the_results": {"notes": ["Without the coupling, neither edge is a threefold level that lies clear of the other bands, so no split-off energy is given.", "Spins at the valence edge: the band's two branches lie within 1 meV of each other. Near the zone-boundary point k = (1, 0, −0.5) they have no splitting that is linear in k, or one with a coefficient under 0.05 eV Å.", "Spins at the conduction edge: the band's two branches lie within 1 meV of each other. The edge lies 0.146 Å⁻¹ from the zone-boundary point k = (1, 0, −0.5), where time reversal makes them meet, and 1.7 meV lower than the band there. That is more than the splitting, so the edge has been moved by something else, and no linear coefficient describes it."]}, "run_times": {"this_property": ["r²SCAN single point, 2 runs (78 atoms): 9 s (18 k-points) and 51 s (72 k-points) on 16 vCPUs.", "r²SCAN single point with band energies, 2 runs (78 atoms, 18 k-points): 68 s (bands at 31 k-points) and 95 s (bands at 53 k-points) on 16 vCPUs (Intel Xeon).", "r²SCAN+SOC single point with band energies (78 atoms, 18 k-points, with a search for the band edges over many further k-points): 3.8 min on 16 vCPUs (Intel Xeon).", "Together these used 2.0 vCPU-hours."]}}